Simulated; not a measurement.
{"formula": "Nb5VIr2", "space_group": "P-4m2", "property": "electric field gradients and quadrupole couplings", "method": {"name": "r²SCAN", "program": "dft", "known_error": "These runs use's own PAW data, which differ from the ground state's."}, "notes": ["The gradients are for atoms at rest. Vzz is the tensor's principal value of largest size. A coupling is the size of eQVzz/h, for the isotope's tabulated quadrupole moment Q (Stone, IAEA, INDC(NDS)-0833, 2021). A site's number counts its element's sites in the structure's order.", "Spin–orbit coupling is left out, which can move the gradients at and beside Ir. In our tests it moved some heavy elements' by next to nothing, and Bi's in Bi₂Se₃ by over half."], "caution": "Some of these results are doubtful; see the notes after them.", "values": {"sites": {"Nb1": {"Vzz_1e21_V_per_m2": 7.04, "asymmetry": 0.0, "isotope": "93Nb", "quadrupole_coupling_size_MHz": 54.4, "highest_NQR_line_MHz": 9.07}, "Nb2": {"Vzz_1e21_V_per_m2": 9.71, "asymmetry": 0.16, "isotope": "93Nb", "quadrupole_coupling_size_MHz": 75.1, "highest_NQR_line_MHz": 12.5}, "V": {"Vzz_1e21_V_per_m2": -0.83, "asymmetry": 0.0, "isotope": "51V", "quadrupole_coupling_size_MHz": 1.04, "highest_NQR_line_MHz": 0.224}, "Ir": {"Vzz_1e21_V_per_m2": -2.25, "asymmetry": 0.98, "isotope": "191Ir", "quadrupole_coupling_size_MHz": 44.4, "highest_NQR_line_MHz": 25.5}}}, "structure": {"cell": {"a": 5.105, "c": 5.066}, "sites": [["Nb", "1a", 0, 0, 0], ["Nb", "4k", 0.2488, 0.5, 0.2531], ["V", "1d", 0, 0, 0.5], ["Ir", "2g", 0, 0.5, 0.7483]], "relaxed_in": "r²SCAN", "starting_structure": "a calculated one from the Open Quantum Materials Database"}, "ground_state": {"method": "r²SCAN", "program": "dft", "energy_above_hull_meV_per_atom": 33, "magnetic_order": "none"}, "notes_on_the_results": {"notes": ["By Löwdin's projections in the DFT code, Ir's d orbitals hold 7.80 electrons, and dxy + dx²−y² − (dxz + dyz)/2 − dz² is −0.02, with z along the axis of Vzz. These counts move charge from anions to cations, so they compare only between sites with like neighbours, and to about 0.03 electron. A positive imbalance makes Vzz more positive, but uneven p orbitals, which aren't counted, often outweigh it.", "The gradient at Ir is less sure than the known error says.", "At Nb1, Nb2 and V, a coarser mesh of k-points may change the gradient by up to a quarter, or by 0.04 × 10²¹ V/m² where it is small.", "Where the asymmetry is near 1, Vzz's sign and axis say little."]}, "run_times": {"this_property": ["r²SCAN single point with electric field gradients (8 atoms, 2,816 k-points): 2.6 min on 4 vCPUs (Intel Xeon).", "r²SCAN single point with electric field gradients on a coarser k-mesh as a check (8 atoms, 1,400 k-points): 72 s on 4 vCPUs (Intel Xeon).", "r²SCAN single point (8 atoms, 640 k-points): 38 s on 4 vCPUs (Intel Xeon).", "Together these used 18 vCPU-minutes."]}}